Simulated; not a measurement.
{"formula": "Sc3BSe6", "space_group": "Cmc2_1", "property": "refractive index and optical absorption", "method": {"name": "r²SCAN by independent particles, moved to HSE06's gap, without excitons, local fields, phonons or spin–orbit coupling", "program": "dft", "known_error": "In our tests on 54 crystals with direct gaps over 1.2 eV, it missed the refractive index measured below the gap by 3% on average, while Abbe numbers were about a quarter too high, and absorption near the edge was often only half the measured."}, "notes": ["Local fields, which are strong in a molecule or a molecular ion, would lower the index most along its bonds, and can halve the birefringence.", "The onsets share the error of HSE06's gap. In our tests on 150 semiconductors to which it gave 1 to 4 eV, HSE06 missed the measured gap by 0.3 eV on average, and was up to about 1 eV too narrow in ionic ones.", "Coordinates of k are in the reciprocal axes of the conventional cell.", "The remaining notes are on the crystal's structure and ground state.", "The gap in r²SCAN is typically 20 to 30% too narrow, by our tests."], "caution": "Some of these results are doubtful; see the notes after them.", "values": {"refractive_index_at_long_wavelengths": 2.88, "electronic_permittivity": 8.31, "refractive_index_at_589_nm": 3.33, "refractive_index_at_589_nm_by_polarisation": {"along a": 3.49, "along b": 3.28, "along c": 3.23}, "birefringence_at_long_wavelengths": 0.086, "birefringence_at_589_nm": 0.254, "abbe_number": null, "onset_of_direct_absorption_at_1_per_μm_eV": 2.12, "onset_above_band_gap_eV": 0.21, "onset_of_direct_absorption_at_10_per_μm_eV": 2.66, "direct_absorption_at_589_nm_per_μm": 0.9, "efficiency_of_an_ideal_solar_cell_0.5_μm_thick_by_direct_absorption_percent": 19.0}, "structure": {"cell": {"a": 10.582, "b": 13.106, "c": 6.249}, "sites": [["Sc", "4a", 0, 0.0942, 0], ["Sc", "8b", 0.1818, 0.4011, 0.1162], ["B", "4a", 0, 0.3003, 0.6602], ["Se", "4a", 0, 0.2899, 0.3312], ["Se", "4a", 0, 0.4479, 0.7885], ["Se", "8b", 0.1554, 0.2353, 0.8133], ["Se", "8b", 0.1643, 0.0381, 0.306]], "relaxed_in": "r²SCAN", "starting_structure": "a calculated one from the Alexandria database"}, "ground_state": {"method": "r²SCAN", "program": "dft", "energy_above_hull_meV_per_atom": 122, "magnetic_order": "none"}, "notes_on_the_results": {"notes": ["Every transition is moved up by 0.57 eV, which makes the least direct gap 1.92 eV, as in HSE06. That is also its band gap, to within 0.02 eV.", "The transition across r²SCAN's least direct gap, at the zone-boundary point k = (0, 1, 0), is forbidden or nearly so: its Kane energy 2|p|²/m is under 0.01 eV. The first transition at that point whose mean Kane energy is 1 eV or more lies 0.81 eV higher.", "Some polarisation reaches 1 per μm at 2.01 eV, and at 2.32 eV all of them do, a spread of 0.31 eV. By axis, it is first reached at 2.01 eV along a, 2.29 eV along b and 2.32 eV along c.", "Up to 9 eV, the mean ε₂, smoothed by 0.1 eV, has a peak of 12 at 4.6 eV.", "Light of 589 nm lies above the direct gap, so the index there is the real part of a complex one, which we haven't tested and which can change fast with the wavelength. The mean index rises by 0.2815 from 656 to 486 nm, for an Abbe number of 8.3, which doesn't count, since the crystal absorbs at or near those wavelengths.", "Sunlight (AM1.5G) offers 16.7 mA/cm² above the band gap of 1.91 eV, of which a film 500 nm thick on a mirror, with no reflection at its front, absorbs 12.9. With only the radiative loss of a perfect absorber with that gap, a film's efficiency would be 19.0%.", "Spin–orbit coupling, which is left out, narrows the band gap by 0.06 eV, and may move the onsets by as much."]}, "run_times": {"this_property": ["HSE06 single point with band energies (20 atoms, 54 k-points, bands at 8 k-points): 52 s on 32 vCPUs (AMD EPYC).", "r²SCAN single point with independent-particle optics (20 atoms, 48 k-points, 12-point k-mesh for the optics, 244 bands, k·p interpolation between the k-points): 2.1 min on 4 vCPUs (AMD EPYC).", "r²SCAN single point with independent-particle optics (20 atoms, 48 k-points, 1 k-point for the optics, 59 empty bands): 59 s on 4 vCPUs (AMD EPYC).", "Together these used 40 vCPU-minutes."]}}